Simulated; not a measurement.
{"formula": "TiIrPt2", "space_group": "P4/mmm", "property": "relaxed structure and formation energy", "method": {"name": "r²SCAN", "program": "our DFT code", "known_error": "On alloys and other crystals with few anions or none in our tests, it missed measured formation enthalpies by 0.05 eV per atom and volumes by 1.5% on average. Its competing phases and elements may have used any of our builds. Put on one zero, their energies agreed within 0.13 meV per atom in nine of ten, but about one magnetic run in fifty ended in another state."}, "notes": ["A learned potential took the relaxation's first steps, and DFT finished it. No distortion of lower symmetry was looked for, except any that an order of spins or orbitals brings, so the crystal may be unstable against one.", "The values with spin–orbit coupling rest on a further run, with no atom moved. All the others leave it out. In our tests on six compounds, our DFT code and VASP differed by 0.01 eV per atom on average in the coupling's effect on the formation energy.", "The hull is built from a list of measured and predicted phases of these elements, in the same method. Most of those were relaxed by a learned potential and then loosely by DFT, which in a few left the potential's cell as it was.", "In our tests the cohesive energies of 22 transition metals missed by 0.4 eV per atom on average, and a compound carries its elements' errors in proportion.", "The states at the Fermi level are averaged over about 0.1 eV.", "The formation energy is relative to ω-Ti (lower in r²SCAN than its usual form), fcc Ir and fcc Pt.", "Our list of phases has no other structure of this formula, so none was compared."], "values": {"formation_energy_eV_per_atom": -0.862, "energy_above_hull_meV_per_atom": 18, "cohesive_energy_eV_per_atom": 6.65, "band_gap_eV": 0.0, "states_at_fermi_level_per_eV_per_atom": 0.58, "unenhanced_sommerfeld_coefficient_mJ_per_K2_per_mol_of_atoms": 1.37, "density_g_per_cm3": 17.76, "volume_Å3_per_atom": 14.73, "magnetic_order": "none", "formation_energy_with_spin_orbit_eV_per_atom": -0.847, "band_gap_with_spin_orbit_eV": 0.0, "states_at_fermi_level_with_spin_orbit_per_eV_per_atom": 0.6, "dimensions_of_bonding": 3, "is_polar": false, "nearest_neighbours_Å": {"Pt–Pt": 2.73, "Ti–Ir": 2.73}, "neighbours": {"Ti": "4 Ir at 2.73 Å and 8 Pt at 2.76 Å [cuboctahedron]", "Ir": "4 Ti at 2.73 Å and 8 Pt at 2.76 Å [cuboctahedron]", "Pt": "4 Pt at 2.73 Å, 4 Ti at 2.76 Å and 4 Ir at 2.76 Å [cuboctahedron]"}, "shortest_distances_of_other_pairs_Å": {"Ti–Ti": 3.86, "Ir–Ir": 3.86}, "lowest_mixture_of_other_formulas": [{"formula": "TiPt3", "space_group": "P-3m1", "share_of_atoms": 0.6, "formation_energy_eV_per_atom": -0.921, "structure_is_from": "the Materials Project"}, {"formula": "Ti2Ir5Pt", "space_group": "Pbam", "share_of_atoms": 0.4, "formation_energy_eV_per_atom": -0.819, "structure_is_by_analogy": true}], "energy_above_that_mixture_meV_per_atom": 18}, "structure": {"cell": {"a": 3.86, "c": 3.954}, "sites": [["Ti", "1a", 0, 0, 0], ["Ir", "1c", 0.5, 0.5, 0], ["Pt", "2e", 0, 0.5, 0.5]], "relaxed_in": "r²SCAN", "before_relaxation": {"source": "a calculated one from the Alexandria database", "space_group": "P4/mmm", "cell": {"a": 3.889, "c": 3.978}, "sites": [["Ti", "1a", 0, 0, 0], ["Ir", "1c", 0.5, 0.5, 0], ["Pt", "2e", 0, 0.5, 0.5]]}}, "notes_on_the_results": {"notes": ["No lower state came from starting with parallel or opposed spins."]}, "run_times": {"relaxation_and_ground_state": ["The learned potential PET-MAD, first guess at the structure, which DFT may not use (4 atoms): 10 s on 4 vCPUs (Intel Xeon).", "Our DFT code, r²SCAN single point, 11 runs: from 5 s (4 atoms, 588 k-points, light settings) to 18 s (8 atoms, 384 k-points, spin-polarised, light settings) on 4 vCPUs (AMD EPYC), summing to 1.7 min.", "Our DFT code, r²SCAN relaxation (4 atoms, 600 k-points, 4 steps): 9 s on 4 vCPUs (AMD EPYC).", "Our DFT code, r²SCAN relaxation (4 atoms, 3,456 k-points, 4 steps): 9 s on 16 vCPUs (AMD EPYC).", "Our DFT code, r²SCAN single point with band energies (4 atoms, 686 k-points, bands at 333 k-points): 11 s on 4 vCPUs (AMD EPYC).", "Our DFT code, r²SCAN single point with density of states (4 atoms, 2,662 k-points): 15 s on 4 vCPUs (AMD EPYC).", "Our DFT code, r²SCAN+SOC single point with density of states (4 atoms, 2,662 k-points): 18 s on 16 vCPUs (AMD EPYC).", "Together these used 17 vCPU-minutes."]}}